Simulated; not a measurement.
{"material": "amorphous SiO₂/largely crystalline HfO₂ with an oxide layer of 50% Bi and 50% Ge", "family": "dipole layers between amorphous silica and largely crystalline hafnia", "design": {"dopant": "Ge", "codopant": "Bi", "share": 50}, "added_cations_1e14_per_cm2": {"Bi": 3.63, "Ge": 3.63}, "method": "Learned potentials made this structure. NEP89 quenched the two films, and PET-MAD relaxed them, and then, with every mass set to 25 u, melted the middle of the stack at 5000 K, held it at 3200 K for 4.5 ps, cooled it to 1400 K in 9 ps and then to 100 K, and relaxed it. r²SCAN at 500 eV (PAW, Γ point, dipole correction) then relaxed it for up to 12 steps, towards 0.12 eV/Å. Atoms tagged 0 stayed where the potentials put them, and those tagged 2 moved as one body. The undoped stacks' and crystalline oxides' values were calculated beforehand in the DFT code, with the same PAW files. A threshold shift is the vacuum step of a blank, which is the same stack with a layer of HfO₂, less this stack's.", "check_against_measurements": "This method missed its check: for six elements, differences between mean shifts were 0.32 V off, where 0.25 was allowed and predicting no change gives 0.44. That supports a large change's direction, and not its size. The other quantities are unchecked. No measured shift was compared for Bi. No measured shift was compared for Ge.", "limits": "There is no silicon channel, gate metal or fixed charge, and the layer was put at the interface by hand. The potentials have no explicit long-range electrostatics. PET-MAD's energies favour large dipoles more than r²SCAN's do, so it probably exaggerates differences between layers. The slab's free faces can set its gap. The melt's height is fixed by an assumed volume for each oxide, which the added thickness mostly repeats.", "note": "This is one small glass. Its step scatters from glass to glass by 0.6 to 1.2 V, depending on the layer, so only the mean of many is a prediction. A state's shares are as the DFT code divides it among the atoms, and another division would give other shares.", "zero_of_the_shifts": "The blank only adds HfO₂ to HfO₂, which should shift nothing, yet its vacuum step lies 0.26 ± 0.05 V from that of the stack with no layer, for an unknown cause. So the zero of these shifts is unsure by about that much, and those from the blank were mostly more negative than the measured ones.", "threshold_shift_of_all_cells_V": {"mean": -0.493, "standard_error": 0.067, "cells": 128, "mean_from_the_stack_with_no_layer": -0.228}, "r2SCAN": {"vacuum_step_hafnia_less_silica_eV": -1.13, "slab_gap_eV": 3.596, "highest_filled_state_shares": {"O": 0.83, "Si": 0.0, "Hf": 0.03, "Bi": 0.13, "Ge": 0.01}, "lowest_empty_state_shares": {"O": 0.41, "Si": 0.0, "Hf": 0.06, "Bi": 0.5, "Ge": 0.02}, "threshold_shift_V": -0.514, "largest_force_left_eV_per_angstrom": 0.078, "dopants": {"Bi": {"effective_coordination_number": 4.03, "oxygen_bond_angstrom": 2.225, "share_of_its_oxygens_on_Si": 0.06, "share_of_its_oxygens_on_Hf": 0.81}, "Ge": {"effective_coordination_number": 4.21, "oxygen_bond_angstrom": 1.778, "share_of_its_oxygens_on_Si": 0.35, "share_of_its_oxygens_on_Hf": 0.53}}, "Si_O_Si_bridges": 44, "oxygens_on_one_Si": 8, "O_O_bonds": 0}, "structure_from_the_learned_potentials": {"cell_angstrom": [10.5, 10.5, 30.0], "elements": "O O O O O O Si Si Si O O O Si O Si Si Si Si O O O O O Si O O O Si O O Si O O O Si O O O Si O O Si O O O O O Si Si O Si O O O O O Si O O Si O Si O Si Si Si O O Si O O O O Hf Hf O Hf Hf O O Hf O O O Hf O O O O O O O Hf O Hf O O O O O Hf Hf O O O Hf Hf Hf O Hf O Hf O O O Hf O Hf O O O O O Hf O O O O O Hf O O Hf O Hf O O O Hf O O Hf Hf O O O O Bi Ge Bi O Bi Bi Ge O O Ge O O Ge O O O O O O", "tags": "1100110000001101000110000111010110110110110000010000101110000101010101111222211212222121212221212122212221121111211212122121111222121111111122121111111111111111111111", "positions_angstrom": [[9.936, 6.208, 12.953], [3.515, 5.428, 11.082], [2.245, 6.961, 6.254], [9.739, 0.756, 5.467], [1.494, 0.752, 11.342], [7.817, 10.37, 9.798], [4.377, 3.445, 7.035], [8.325, 4.834, 6.816], [2.793, 5.748, 7.182], [3.972, 4.904, 6.403], [1.731, 2.239, 9.106], [9.006, 8.667, 5.795], [5.335, 9.888, 12.526], [3.769, 9.549, 12.767], [6.05, 4.673, 9.044], [8.716, 0.796, 10.812], [5.438, 9.182, 6.872], [8.047, 7.608, 6.592], [8.058, 1.578, 7.238], [1.296, 3.228, 11.639], [3.53, 7.931, 10.724], [2.16, 9.079, 8.005], [0.265, 2.458, 7.044], [9.608, 6.411, 8.827], [4.755, 3.789, 8.596], [6.811, 3.882, 10.223], [2.874, 7.05, 13.119], [0.533, 9.973, 11.533], [3.973, 8.956, 6.196], [8.494, 4.203, 12.145], [6.451, 1.424, 7.116], [7.667, 1.756, 11.561], [3.47, 2.13, 12.748], [10.213, 9.863, 7.674], [8.905, 5.746, 11.807], [9.884, 1.776, 10.183], [1.187, 9.284, 5.597], [5.55, 6.122, 9.644], [2.184, 3.099, 13.028], [9.506, 5.06, 7.928], [9.534, 5.959, 10.352], [3.634, 5.694, 12.689], [5.422, 9.258, 8.515], [1.712, 4.614, 7.654], [3.032, 2.526, 6.922], [6.487, 8.022, 6.465], [5.645, 2.652, 6.404], [3.99, 6.529, 9.963], [9.346, 2.083, 6.378], [3.34, 6.514, 8.495], [2.411, 8.58, 6.469], [6.914, 4.845, 7.663], [6.201, 8.64, 13.097], [8.411, 7.38, 8.201], [0.32, 9.384, 10.077], [9.517, 10.396, 11.949], [0.97, 2.066, 10.533], [0.404, 7.352, 8.598], [8.251, 6.157, 5.879], [1.647, 2.975, 7.676], [6.047, 0.08, 6.312], [2.863, 8.355, 12.187], [5.942, 1.275, 8.649], [7.229, 3.298, 11.676], [10.173, 9.781, 6.054], [6.18, 10.378, 9.491], [8.738, 3.546, 5.894], [5.516, 10.245, 10.956], [0.667, 8.96, 8.618], [6.052, 3.334, 12.79], [1.326, 8.85, 12.345], [5.713, 0.616, 13.503], [2.084, 6.873, 20.691], [2.063, 4.441, 23.0], [9.06, 4.435, 23.006], [0.311, 0.3, 22.709], [0.316, 7.025, 24.102], [7.393, 7.908, 20.37], [5.626, 9.384, 20.837], [7.314, 5.55, 22.722], [9.14, 0.298, 19.192], [7.314, 0.301, 22.715], [5.566, 5.881, 24.533], [0.296, 3.022, 22.518], [3.812, 1.772, 24.101], [0.249, 1.575, 18.822], [2.061, 0.632, 24.518], [3.585, 4.229, 18.914], [5.56, 3.069, 24.486], [2.088, 9.443, 20.858], [2.071, 8.325, 24.465], [3.83, 8.274, 22.513], [0.308, 1.773, 24.1], [0.696, 7.171, 18.502], [3.821, 7.027, 24.101], [9.954, 7.848, 15.752], [9.067, 8.322, 24.478], [5.589, 6.914, 20.191], [2.067, 5.885, 24.524], [2.055, 3.071, 24.468], [5.567, 9.686, 22.997], [0.406, 8.058, 20.415], [9.063, 0.627, 24.526], [3.816, 0.301, 22.707], [5.571, 8.323, 24.476], [7.263, 2.74, 20.408], [5.573, 0.126, 19.1], [5.566, 4.436, 23.009], [2.364, 8.025, 16.205], [3.844, 2.964, 20.405], [1.938, 4.225, 20.851], [0.269, 2.873, 20.395], [5.558, 0.626, 24.524], [9.022, 9.384, 20.777], [3.872, 1.353, 18.256], [7.31, 1.773, 24.108], [7.352, 1.24, 18.94], [9.062, 9.686, 22.999], [5.819, 10.338, 16.983], [9.069, 5.879, 24.53], [3.82, 3.022, 22.52], [0.394, 9.55, 19.04], [3.818, 5.549, 22.716], [0.653, 8.72, 17.096], [0.029, 4.543, 18.971], [5.606, 4.12, 20.85], [7.656, 4.034, 18.886], [9.054, 3.07, 24.484], [7.308, 3.02, 22.523], [2.065, 9.691, 22.993], [9.241, 6.78, 20.553], [0.313, 5.547, 22.716], [3.831, 8.048, 20.375], [2.16, 1.762, 20.474], [2.119, 0.285, 19.095], [3.798, 9.475, 18.983], [2.859, 4.525, 13.452], [5.4, 1.644, 20.442], [1.952, 5.506, 19.158], [9.013, 4.193, 20.924], [0.31, 8.272, 22.516], [7.319, 7.027, 24.108], [9.422, 6.244, 14.837], [7.32, 8.271, 22.518], [4.964, 6.419, 16.466], [7.201, 9.16, 18.809], [7.484, 6.588, 14.637], [3.931, 0.557, 16.202], [3.299, 6.704, 16.774], [1.034, 3.472, 16.287], [2.145, 5.304, 16.9], [7.468, 8.941, 16.693], [5.65, 5.435, 18.516], [6.543, 6.935, 13.216], [9.938, 4.606, 15.736], [5.165, 5.897, 13.155], [4.991, 2.224, 13.632], [1.324, 2.686, 14.33], [7.544, 6.636, 11.823], [8.889, 5.294, 19.44], [9.086, 1.7, 20.73], [4.673, 2.437, 15.327], [3.48, 6.843, 18.599], [9.201, 10.006, 17.2], [1.758, 10.46, 17.097], [7.785, 6.553, 18.655]]}, "structure_after_r2SCAN": {"cell_angstrom": [10.5, 10.5, 30.0], "elements": "O O O O O O Si Si Si O O O Si O Si Si Si Si O O O O O Si O O O Si O O Si O O O Si O O O Si O O Si O O O O O Si Si O Si O O O O O Si O O Si O Si O Si Si Si O O Si O O O O Hf Hf O Hf Hf O O Hf O O O Hf O O O O O O O Hf O Hf O O O O O Hf Hf O O O Hf Hf Hf O Hf O Hf O O O Hf O Hf O O O O O Hf O O O O O Hf O O Hf O Hf O O O Hf O O Hf Hf O O O O Bi Ge Bi O Bi Bi Ge O O Ge O O Ge O O O O O O", "tags": "1100110000001101000110000111010110110110110000010000101110000101010101111222211212222121212221212122212221121111211212122121111222121111111122121111111111111111111111", "positions_angstrom": [[9.988, 6.218, 12.926], [3.511, 5.407, 11.038], [2.245, 6.961, 6.254], [9.739, 0.756, 5.467], [1.467, 0.788, 11.343], [7.807, 10.38, 9.807], [4.377, 3.445, 7.035], [8.325, 4.834, 6.816], [2.793, 5.748, 7.182], [3.972, 4.904, 6.403], [1.731, 2.239, 9.106], [9.006, 8.667, 5.795], [5.357, 9.895, 12.532], [3.82, 9.475, 12.807], [6.05, 4.673, 9.044], [8.704, 0.812, 10.82], [5.438, 9.182, 6.872], [8.047, 7.608, 6.592], [8.058, 1.578, 7.238], [1.278, 3.282, 11.576], [3.529, 7.92, 10.729], [2.16, 9.079, 8.005], [0.265, 2.458, 7.044], [9.608, 6.411, 8.827], [4.755, 3.789, 8.596], [6.838, 3.891, 10.202], [2.821, 7.003, 13.084], [0.534, 9.992, 11.536], [3.973, 8.956, 6.196], [8.482, 4.247, 12.149], [6.451, 1.424, 7.116], [7.67, 1.785, 11.573], [3.473, 2.133, 12.567], [10.213, 9.863, 7.674], [8.927, 5.778, 11.802], [9.864, 1.788, 10.169], [1.187, 9.284, 5.597], [5.556, 6.127, 9.633], [2.206, 3.105, 12.928], [9.506, 5.06, 7.928], [9.557, 5.942, 10.342], [3.658, 5.695, 12.636], [5.422, 9.258, 8.515], [1.712, 4.614, 7.654], [3.032, 2.526, 6.922], [6.487, 8.022, 6.465], [5.645, 2.652, 6.404], [3.996, 6.528, 9.955], [9.346, 2.083, 6.378], [3.34, 6.514, 8.495], [2.411, 8.58, 6.469], [6.914, 4.845, 7.663], [6.309, 8.715, 13.127], [8.411, 7.38, 8.201], [0.351, 9.389, 10.08], [9.51, 10.4, 11.94], [0.947, 2.089, 10.517], [0.404, 7.352, 8.598], [8.251, 6.157, 5.879], [1.647, 2.975, 7.676], [6.047, 0.08, 6.312], [2.862, 8.338, 12.195], [5.942, 1.275, 8.649], [7.238, 3.332, 11.666], [10.173, 9.781, 6.054], [6.172, 10.379, 9.493], [8.738, 3.546, 5.894], [5.509, 10.23, 10.955], [0.667, 8.96, 8.618], [6.033, 3.398, 12.743], [1.347, 8.897, 12.364], [5.684, 0.673, 13.462], [2.193, 7.051, 20.424], [2.17, 4.613, 22.728], [9.168, 4.607, 22.734], [0.419, 0.472, 22.436], [0.424, 7.196, 23.829], [7.498, 8.083, 20.106], [5.735, 9.554, 20.562], [7.422, 5.722, 22.449], [9.247, 0.487, 18.937], [7.422, 0.473, 22.443], [5.673, 6.053, 24.26], [0.403, 3.193, 22.245], [3.92, 1.944, 23.829], [0.358, 1.771, 18.557], [2.169, 0.804, 24.246], [3.689, 4.401, 18.623], [5.667, 3.241, 24.213], [2.196, 9.622, 20.583], [2.179, 8.496, 24.192], [3.938, 8.446, 22.241], [0.415, 1.945, 23.828], [0.815, 7.368, 18.244], [3.929, 7.198, 23.828], [10.001, 7.936, 15.588], [9.174, 8.494, 24.206], [5.701, 7.085, 19.914], [2.175, 6.057, 24.252], [2.162, 3.243, 24.195], [5.674, 9.858, 22.724], [0.508, 8.237, 20.152], [9.17, 0.798, 24.254], [3.923, 0.473, 22.434], [5.679, 8.495, 24.204], [7.364, 2.92, 20.136], [5.679, 0.308, 18.84], [5.673, 4.608, 22.737], [2.459, 8.249, 15.975], [3.95, 3.145, 20.13], [2.057, 4.41, 20.578], [0.379, 3.063, 20.135], [5.665, 0.798, 24.252], [9.123, 9.56, 20.507], [3.949, 1.491, 18.015], [7.418, 1.944, 23.836], [7.455, 1.413, 18.691], [9.17, 9.858, 22.727], [5.936, 10.538, 16.744], [9.177, 6.051, 24.258], [3.928, 3.194, 22.248], [0.489, 9.737, 18.785], [3.926, 5.72, 22.444], [0.723, 8.906, 16.846], [0.147, 4.73, 18.716], [5.708, 4.301, 20.568], [7.772, 4.205, 18.615], [9.161, 3.242, 24.212], [7.416, 3.191, 22.251], [2.172, 9.862, 22.721], [9.348, 6.952, 20.281], [0.42, 5.719, 22.443], [3.941, 8.219, 20.104], [2.26, 1.946, 20.224], [2.223, 0.468, 18.865], [3.903, 9.627, 18.699], [2.957, 4.485, 13.401], [5.499, 1.824, 20.172], [2.064, 5.692, 18.889], [9.114, 4.375, 20.655], [0.418, 8.444, 22.243], [7.426, 7.198, 23.835], [9.482, 6.262, 14.803], [7.428, 8.443, 22.246], [5.046, 6.644, 16.144], [7.303, 9.324, 18.537], [7.54, 6.573, 14.593], [3.947, 0.565, 15.993], [3.384, 6.893, 16.494], [1.208, 3.553, 16.156], [2.229, 5.504, 16.628], [7.556, 9.147, 16.415], [5.748, 5.631, 18.211], [6.594, 6.988, 13.195], [10.041, 4.618, 15.66], [5.189, 6.002, 13.031], [4.942, 2.279, 13.519], [1.354, 2.683, 14.222], [7.598, 6.711, 11.798], [8.994, 5.469, 19.167], [9.198, 1.886, 20.459], [4.537, 2.516, 15.185], [3.61, 7.009, 18.324], [9.302, 10.179, 16.942], [1.818, 10.679, 16.847], [7.893, 6.728, 18.375]]}, "run_times": ["melt and quench of 2 cells with the learned potential PET-MAD, 64 runs (166 atoms): 2,166 to 7,622 s each on 4 vCPUs (AMD EPYC, Intel Xeon).", "r²SCAN relaxation, 128 runs (166 atoms): 136 to 1,329 s each on 16 vCPUs (AMD EPYC, Intel Xeon).", "HSE06 single point, 4 runs (166 atoms): 404 to 640 s each on 16 vCPUs (AMD EPYC, Intel Xeon)."]}